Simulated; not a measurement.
{"conductor": "Al3Sc (L12)", "boundary": "Σ5 (210)[001] symmetric tilt boundary", "disorientation_deg": 36.9, "guest": "Zn in place of Sc", "series": ["The resistance that guests add to the Σ5 (210)[001] symmetric tilt boundary of Al3Sc (L12)", "The resistance that Zn adds to conductors' grain boundaries"], "method": "Landauer transmission at zero bias between two semi-infinite perfect crystals, from plane-wave PAW DFT in our DFT code, in r²SCAN, PBEsol and LAK (the meta-GGA of Lebeda, Aschebrock and Kümmel), all on one structure. The junction's potential comes from a slab of 106 atoms, with about 15 Å or more of each crystal, k-points that span 38 Å or more, a Gaussian smearing of 0.1 eV and no search for lower electronic states. Each crystal's potential comes from a bulk run of its own. The plane waves fade out smoothly around 360 eV in r²SCAN, 300 eV in PBEsol and 570 eV in LAK. The conductance per area, G, is averaged over the electrons' energies at 300 K, with the atoms at rest, and is summed over 971 inequivalent k-points in r²SCAN, which the program refined. With G₁ and G₂ the perfect crystals' ballistic conductances, the specific resistance is 1/G − (1/G₁ + 1/G₂)/2, a formula that takes the arriving electrons' directions to be randomised. 1 fΩ m² is 10⁻¹⁵ Ω m². Those sizes and methods are of the cell with 2.68 guests per nm². The clean boundary has the same cutoffs, in its own repeat.", "structure_found_by": "The clean boundary is flat, ordered and at 0 K. 1,721 trials on interatomic potentials, ranked by the learned potential PET-MAD, proposed its forms, at the crystal's own composition. r²SCAN relaxed the best in a periodic bicrystal, whose boundaries are about 13 Å apart, and this is the lowest that ended soundly, or the simplest that ties with it. It was then set between two perfect crystals at r²SCAN's lattice, which were held at the offset of that bicrystal's grains, and r²SCAN relaxed the 20 Å between them again, in a slab with about 7 Å or more of each. At 0.89 guests per nm², a learned potential proposed the guest's sites, r²SCAN relaxed 3 of them, and the lowest sound one was taken. Each denser cell starts from that site in a smaller repeat, with no new search, so it needn't be the lowest form at its coverage, and whether it would form wasn't calculated. Every cell was relaxed as a bicrystal with guests at one of its two boundaries, whose grains could part and slide, and then between perfect crystals as the clean one was. The guests are an ordered array, and not a random one. The dilute guest had no moment over 0.1 μB, so no cell has spin.", "tests": "On 15 ordered grain boundaries in 11 conductors, 25 Å of each crystal in the slab changed the resistance by at most 0.5%. Relaxing a region about 10 Å thicker around each of those boundaries changed its resistance by at most 2%. As a second code, SIESTA with TBtrans repeated 200 of our smaller ordered boundaries in PBEsol, on the same structures and by the same formula. Of those, 95 had a guest, and 183 were drawn at random. It gave no result on 2 more. Our DFT code's whole resistance differed from SIESTA's by a median 1.3%, and by at most 20%. In seven null tests, in which the guest was the host's own atom in a shaken supercell, the resistance came within 1.5% of the clean boundary's, and our margin for a real change is twice that. Without the refined run, what the guests add in the main method moved by a median 0.2% of the clean boundary's resistance, and by at most 3%, in 51 cells of 19 cases. A null test at copper's coherent twin was then 3.6% off, so without that run the margin is 7% at a boundary that reflects under a tenth.", "lab_check": "We found no usable measurement of what a known amount of an impurity adds to a boundary's resistance. On elemental metals' clean boundaries this method missed its lab check, as in earlier studies, since real polycrystals resisted up to several times as much.", "the_dilute_site": {"about": "In r²SCAN, PBEsol and RPBE, on r²SCAN's structures, scaled to each method's lattice, at a fixed length and at 0 K. A negative energy favours the boundary over the guest's lowest such site in the bulk. In 20 tests, twice the area moved such an energy by about 0.04 eV on average (3 to 6% of the mean size), and by 0.2 eV at most. The lab check above isn't of these energies.", "sort": "in place of Sc", "distance_from_the_boundary's_plane_A": 1.15, "segregation_energy_eV": {"r²SCAN": -0.98, "PBEsol": -0.85, "RPBE": -0.74}}, "by_coverage": [{"guests_per_nm2": 0.89, "guests'_spacing_along_their_rows_and_between_those_A": [9.1, 12.3], "doubts": ["Some of these results are doubtful; see the notes after them."], "results": {"r²SCAN": {"specific_resistance_fOhm_m2": 1.69, "conductance_per_fOhm_m2": 0.2915, "perfect_crystal's_ballistic_conductance_per_fOhm_m2": 0.576, "percent_of_channels_reflected": 49.4, "program's_estimate_of_the_k_sum's_error_in_the_conductance_percent": 0.9}, "PBEsol": {"specific_resistance_fOhm_m2": 1.65, "conductance_per_fOhm_m2": 0.2964, "perfect_crystal's_ballistic_conductance_per_fOhm_m2": 0.579, "percent_of_channels_reflected": 48.8, "program's_estimate_of_the_k_sum's_error_in_the_conductance_percent": 1.0}, "LAK": {"specific_resistance_fOhm_m2": 1.72, "conductance_per_fOhm_m2": 0.2893, "perfect_crystal's_ballistic_conductance_per_fOhm_m2": 0.575, "percent_of_channels_reflected": 49.7, "program's_estimate_of_the_k_sum's_error_in_the_conductance_percent": 0.9}}, "clean_boundary's_specific_resistance_fOhm_m2": {"r²SCAN": 1.54, "PBEsol": 1.48, "LAK": 1.56}, "added_resistance_fOhm_m2": {"r²SCAN": 0.16, "PBEsol": 0.17, "LAK": 0.16}, "added_as_percent_of_the_clean": {"r²SCAN": 10, "PBEsol": 11, "LAK": 10}, "agreement": "All 3 methods with a value have it raise the resistance, by 10% to 11%.", "in_r²SCAN": {"guest's_neighbours_within_1.25_times_its_shortest_bonds_A": {"Al": [2.58, 2.58, 2.6, 2.6, 2.61, 2.61, 3.17], "Sc": [2.81, 2.83]}, "widening_over_the_clean_boundary_A": -0.01, "grains'_slide_from_the_start_A": 0.01, "largest_change_in_a_distance_under_3.5_A_from_the_start_A": 0.02, "guest's_Bader_charge_e": "left out, as the program doubted its basins"}, "notes_on_the_results": {"doubts": ["In r²SCAN and PBEsol and LAK this cell or the clean one lacks the second, refined self-consistent run, so their difference is less sure."]}}, {"guests_per_nm2": 2.68, "guests'_spacing_along_their_rows_and_between_those_A": [4.1, 9.1], "doubts": ["Some of these results are doubtful; see the notes after them."], "results": {"r²SCAN": {"specific_resistance_fOhm_m2": 2.1, "conductance_per_fOhm_m2": 0.2604, "perfect_crystal's_ballistic_conductance_per_fOhm_m2": 0.576, "percent_of_channels_reflected": 54.8, "program's_estimate_of_the_k_sum's_error_in_the_conductance_percent": 0.7}, "PBEsol": {"specific_resistance_fOhm_m2": 2.06, "conductance_per_fOhm_m2": 0.2639, "perfect_crystal's_ballistic_conductance_per_fOhm_m2": 0.579, "percent_of_channels_reflected": 54.4, "program's_estimate_of_the_k_sum's_error_in_the_conductance_percent": 0.7}, "LAK": {"specific_resistance_fOhm_m2": 2.12, "conductance_per_fOhm_m2": 0.259, "perfect_crystal's_ballistic_conductance_per_fOhm_m2": 0.574, "percent_of_channels_reflected": 54.9, "program's_estimate_of_the_k_sum's_error_in_the_conductance_percent": 0.7}}, "clean_boundary's_specific_resistance_fOhm_m2": {"r²SCAN": 1.54, "PBEsol": 1.48, "LAK": 1.56}, "added_resistance_fOhm_m2": {"r²SCAN": 0.57, "PBEsol": 0.58, "LAK": 0.56}, "added_as_percent_of_the_clean": {"r²SCAN": 37, "PBEsol": 39, "LAK": 36}, "agreement": "All 3 methods with a value have it raise the resistance, by 36% to 39%.", "in_r²SCAN": {"guest's_neighbours_within_1.25_times_its_shortest_bonds_A": {"Al": [2.55, 2.55, 2.6, 2.6, 2.62, 2.62, 3.17], "Sc": [2.87, 2.94]}, "widening_over_the_clean_boundary_A": -0.04, "grains'_slide_from_the_start_A": 0.05, "largest_change_in_a_distance_under_3.5_A_from_the_start_A": 0.22, "guest's_Bader_charge_e": "left out, as the program doubted its basins"}, "notes_on_the_results": {"doubts": ["In r²SCAN and PBEsol and LAK this cell or the clean one lacks the second, refined self-consistent run, so their difference is less sure."]}}], "the_boundary": {"about": "In r²SCAN, for the clean boundary in the periodic bicrystal. A bond joins unlike atoms within 3.61 Å. An atom is disturbed if its neighbours lie, as a root mean square, over a tenth of the shortest bond from their places in either grain.", "lattice_constants_A": [4.087, 4.087, 4.087], "energy_J_m2": 0.9, "excess_volume_A3_per_A2": 0.41, "repeat's_area_A2": 37.3, "the_boundary's_plane_is": "a glide plane", "disturbed_atoms_per_nm2": 26.8, "net_bonds_missing_per_nm2": 0.0, "shortest_distances_A": {"bicrystal": {"Al–Al": 2.56, "Al–Sc": 2.85, "Sc–Sc": 4.0}, "bulk": {"Al–Al": 2.89, "Al–Sc": 2.89, "Sc–Sc": 4.09}}}, "structure_at_2.68_guests_per_nm2": {"guest's_place_among_the_atoms_between_counted_from_0": 18, "repeat_in_the_plane_A": [[4.0866, 0.0, 0.0], [0.0, 9.1379, 0.0]], "lower_crystal": {"fills_the_heights_below_A": 3.416, "vectors_A": [[4.0866, 0.0, 0.0], [0.0, 9.1379, 0.0], [0.0, -3.6552, 1.8276]], "atoms_A": [["Sc", 0.0, 1.4, 4.786], ["Al", 2.043, -0.427, 5.7], ["Al", 2.043, 2.314, 6.614], ["Al", 0.0, 0.487, 7.528]]}, "atoms_between_A": [["Al", 0.0, 7.799, 3.875], ["Al", 2.043, 3.226, 3.886], ["Al", 2.043, 5.97, 4.785], ["Sc", 0.0, 1.393, 4.808], ["Al", 0.0, 4.142, 5.704], ["Al", 2.043, 8.706, 5.707], ["Sc", 0.0, 6.878, 6.597], ["Al", 2.043, 2.334, 6.612], ["Al", 2.043, 5.078, 7.532], ["Al", 0.0, 0.455, 7.628], ["Sc", 0.0, 3.273, 8.431], ["Al", 2.043, 7.848, 8.487], ["Al", 2.043, 1.385, 9.285], ["Al", 0.0, 6.037, 9.351], ["Al", 2.043, 4.105, 10.303], ["Al", 2.043, 6.745, 10.941], ["Al", 0.0, 2.189, 11.126], ["Al", 2.043, 0.398, 11.719], ["Zn", 0.0, 7.943, 11.887], ["Sc", 0.0, 5.024, 12.266], ["Al", 2.043, 2.878, 12.918], ["Al", 2.043, 7.594, 13.492], ["Sc", 0.0, 0.728, 14.023], ["Al", 2.043, 5.058, 14.393], ["Al", 0.0, 6.825, 15.117], ["Al", 2.043, 2.221, 15.418], ["Al", 2.043, 8.69, 16.035], ["Sc", 0.0, 4.093, 16.13], ["Al", 0.0, 1.334, 16.998], ["Al", 2.043, 5.928, 17.023], ["Sc", 0.0, 7.744, 17.907], ["Al", 2.043, 3.198, 17.976], ["Al", 2.043, 0.442, 18.827], ["Al", 0.0, 5.011, 18.852], ["Al", 2.043, 6.849, 19.756], ["Sc", 0.0, 2.263, 19.764], ["Al", 0.0, 8.668, 20.662], ["Al", 2.043, 4.095, 20.69], ["Al", 2.043, 1.352, 21.588], ["Sc", 0.0, 5.931, 21.587], ["Al", 0.0, 3.181, 22.503], ["Al", 2.043, 7.755, 22.49]], "upper_crystal": {"fills_the_heights_above_A": 22.961, "vectors_A": [[-4.0866, 0.0, 0.0], [0.0, -9.1379, 0.0], [0.0, 3.6552, 1.8276]], "atoms_A": [["Sc", 4.087, 7.751, 17.935], ["Al", 2.043, 9.579, 18.849], ["Al", 2.043, 6.838, 19.763], ["Al", 4.087, 8.665, 20.677]]}}, "run_times": ["r²SCAN relaxation between two leads, in our DFT code (74 atoms): 8 s on one H200.", "r²SCAN relaxation of a bicrystal and its third vector, in our DFT code (168 atoms): 220 s on 32 vCPUs (AMD EPYC 9755).", "r²SCAN relaxation of a bicrystal and its third vector, in our DFT code (168 atoms): 9 s on one H200.", "r²SCAN relaxation between two leads, in our DFT code, 2 runs (74 to 222 atoms): 37 to 467 s each on 32 vCPUs (AMD EPYC, AMD EPYC 9755).", "r²SCAN transmission in our DFT code, 2 runs (106 to 318 atoms): 44 to 313 s each on one H100.", "PBEsol transmission in our DFT code (318 atoms): 277 s on one H100.", "LAK transmission in our DFT code (318 atoms): 514 s on one H100.", "PBEsol transmission in our DFT code, 2 runs (106 atoms): 257 to 1,191 s each on 32 vCPUs (AMD EPYC, AMD EPYC 9755).", "LAK transmission in our DFT code, 2 runs (106 atoms): 768 to 1,025 s each on 32 vCPUs (AMD EPYC).", "r²SCAN relaxation of a bicrystal and its third vector, in our DFT code, 2 runs (56 atoms): 24 to 66 s each on 16 vCPUs (AMD EPYC, Intel Xeon).", "r²SCAN transmission in our DFT code (106 atoms): 1,439 s on 32 vCPUs (AMD EPYC 9755)."]}